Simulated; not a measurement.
{"molecule": "Rh(CO)(N2)", "what": "How carbonyl(dinitrogen)rhodium ionises, takes up an electron and breaks into ions, in the gas", "formula": "CN2ORh", "ligands": {"CO": "carbonyl", "N2": "dinitrogen"}, "about": "Each species is calculated as one molecule in vacuum, in its lowest form found. Molecules are chosen to fill series, and some have never been made.", "series": ["The ions of M(CO)(N2), in the gas", "The ions of Rh(CO)L (L neutral), in the gas", "Ions by the loss of CO from M(CO)(N2), in the gas", "Ions by the loss of CO from Rh(CO)L (L neutral), in the gas", "Ions by the loss of N2 from M(CO)(N2), in the gas", "Ions by the loss of L from Rh(CO)L (L neutral), in the gas"], "method": {"program": "PySCF 2.15.1, with density fitting. Our own code converges most of its orbitals, by direct minimisation, moves the atoms, and does some of its sums in a faster order.", "structures": "Relaxed in ωB97X-D3(BJ) and def2-TZVP (def2-SVP on C and H past 12 atoms), with core potentials beyond Kr, and with diffuse s and p functions for an anion. Differences of its forces gave the harmonic vibrations. Hirshfeld's charges and spins rest on spherical, spin-restricted Hartree–Fock atoms in their ground configurations, with fractional fillings.", "search": "A neutral's shapes, conformers and spins were searched with the learned potential OrbMol-v2, and then with DFT. Each ion was relaxed in its likely spins, first in def2-SVP, from the neutral's structure, from forms that the potential proposed and, with up to 8 atoms, from stretched and bent ones. It's the lowest form that any start reached, even if its bonds changed. Other isomers weren't searched for, and may lie lower.", "energies": "Differences of single points on those structures, with all electrons and scalar relativity (X2C), in x2c-TZVPPall with diffuse s, p and d functions (on H, x2c-TZVPall with a diffuse s). Each electronic state is the lowest found in ωB97X-D3(BJ), and the other methods start from it. Open shells are unrestricted, and so is a singlet where that was found to lower it. The main method is ωB97M-V, whose VV10 term is added after convergence, and B2GP-PLYP is a double hybrid. Each species has the spin that is lowest in ωB97M-V, unless all three other functionals put another lower. PBE0, and r²SCAN more so, tend to spread a hole or an extra electron too widely, which makes such ions too stable. An anion counts only if it holds its electron, in ωB97M-V and at its own structure, since the energy of one that doesn't depends on the basis.", "CCSD(T)": "On BHandHLYP's determinant of the same state, in x2c-QZVPPall with diffuse s to f functions (on H, x2c-TZVPPall with diffuse s and p). The empty orbitals are cut to the natural ones with fillings over about 10⁻⁴, and MP2 adds the rest. The valence is correlated, with the outer core of groups 1 to 12 and the filled d shell of groups 13 and 14. It isn't extrapolated to a complete basis.", "shared_terms": "Every method's value includes the same spin–orbit shift, from two-component X2C with Boettger's screening, in a split-valence basis, with 30% exact and 70% non-collinear Slater exchange, whose spin part is scaled where a transition metal's spin would otherwise change. In tests that scaling itself lowered a state by up to 0.14 eV (2% of an ionisation energy), and which states had it isn't recorded. The shift can also miss much of a degenerate level's lowering, which matters most in small radicals of heavy metals. Adiabatic values and thresholds are for 0 K, with the same unscaled zero-point energies. Vertical ones have none. An affinity is positive where the anion lies below the neutral.", "neutrals_whose_search_was_refined_in_PBE0-D3(BJ)_in_dft": ["CO", "N2"]}, "checks_against_measurements": ["On 24 measured vertical ionisation energies of transition metals' compounds (d⁰ and d¹⁰ halides and oxides, metallocenes and two carbonyls), ωB97M-V is off by a mean of 0.22 eV (2.3%), which passes the limit of 5% that was set beforehand, as do its trends. It had no case like this one, so this counts as unchecked.", "On 23 measured adiabatic ionisation energies of transition metals' compounds (small oxides, carbonyls, Cp compounds and three monofluorides), ωB97M-V is off by a mean of 0.22 eV (2.9%), which passes the limit of 5% that was set beforehand, as do its trends. It had no case like this one, so this counts as unchecked.", "On 36 measured adiabatic electron affinities of transition metals' compounds (mostly oxides and carbonyls, with only two halides), ωB97M-V is off by a mean of 0.20 eV (9.8%), which passes the limit of 12% that was set beforehand, as do its trends. It had no case like this one, so this counts as unchecked.", "On 14 measured vertical detachment energies (two thirds of them of metal halides' closed-shell anions), ωB97M-V is off by a mean of 0.13 eV (2.7%), but that is too few to judge. It gave no value for 1 more. Its mean signed error is -2.0%, and its largest is 0.22 eV. Its differences between related molecules are 17% off, and 5 of the 5 that are clearly not zero have the right sign. The other methods' mean errors are PBE0-D3(BJ) 11.1% on 14, r²SCAN-D4 15.0% on 14, B2GP-PLYP-D3(BJ) 5.4% on 14, CCSD(T) 1.2% on 14.", "On 16 measured thresholds of dissociative ionisation (of halomethanes, three hydrides and three carbonyls), ωB97M-V is off by a mean of 0.25 eV (2.1%), which passes the limit of 3% that was set beforehand, as do its trends. It had no case like this one, so this counts as unchecked.", "Vertical affinities and the other thresholds have no check of their own."], "check_of_the_search": "120 of these molecules, of up to 25 atoms, were drawn at random and calculated again from other starts, with twice the search. Of 63 main-group ones, 59 kept their ionisation energies and adiabatic affinity within 0.05 eV (about 0.5% of an ionisation energy), and in 1 a value changed by over 0.2 eV or only one search found the ion. Of 57 with a transition metal, 54 kept their ionisation energies and adiabatic affinity within 0.05 eV (about 0.5% of an ionisation energy), and in none a value changed by over 0.2 eV or only one search found the ion.", "check_in_a_second_code": "Psi4 1.11 repeated ωB97M-V's single points for 56 small molecules drawn at random, from its own first guess and with no search for the electronic state. Of 99 adiabatic ionisation energies and affinities, 88 agree within 0.02 eV (about 0.2% of an ionisation energy, or 1% of an affinity), and 9 differ by over 0.1 eV. In 8 of those Psi4's total energies are the higher, as they would be if it stopped in a higher state. The median difference is 0.3 meV. ", "doubts": ["Some of these results are doubtful; see the notes after them."], "ionisation": {"vertical_ionisation_energy": {"eV": {"ωB97M-V": 7.67, "PBE0-D3(BJ)": 7.72, "r²SCAN-D4": 7.84, "B2GP-PLYP-D3(BJ)": 7.92, "CCSD(T)": 7.77}, "agreement": "They agree on its sign, and span 0.25 eV (3% of ωB97M-V's).", "of_which_eV": {"spin–orbit": 0.01}}, "adiabatic_ionisation_energy": {"eV": {"ωB97M-V": 7.52, "PBE0-D3(BJ)": 7.66, "r²SCAN-D4": 7.86, "B2GP-PLYP-D3(BJ)": 7.87, "CCSD(T)": 7.7}, "agreement": "They agree on its sign, and span 0.35 eV (5% of ωB97M-V's).", "of_which_eV": {"zero-point": 0.01, "spin–orbit": 0.01}}, "the_ion's_relaxation_from_the_neutral's_structure_in_ωB97M-V_eV": -0.17, "the_orbital_that_is_emptied_in_ωB97M-V": {"percent_on": {"Rh 4d": 57, "Rh 5s": 35}, "rms_radius_Å": 1.4, "without_that_electron_it_is_a": "triplet"}}, "attachment": {"vertical_electron_affinity": {"eV": {"ωB97M-V": 0.98, "PBE0-D3(BJ)": 1.31, "r²SCAN-D4": 1.56, "B2GP-PLYP-D3(BJ)": 1.69, "CCSD(T)": 1.43}, "agreement": "They agree on its sign, and span 0.71 eV (72% of ωB97M-V's).", "of_which_eV": {"spin–orbit": -0.08}}, "adiabatic_electron_affinity": {"eV": {"ωB97M-V": 1.13, "PBE0-D3(BJ)": 1.6, "r²SCAN-D4": 1.98, "B2GP-PLYP-D3(BJ)": 2.06, "CCSD(T)": 1.7}, "agreement": "They agree on its sign, and span 0.93 eV (82% of ωB97M-V's).", "of_which_eV": {"zero-point": 0.01, "spin–orbit": -0.08}}, "anion's_vertical_detachment_energy": {"eV": {"ωB97M-V": 1.6, "PBE0-D3(BJ)": 1.82, "r²SCAN-D4": 2.07, "B2GP-PLYP-D3(BJ)": 2.39, "CCSD(T)": 2.06}, "agreement": "They agree on its sign, and span 0.79 eV (49% of ωB97M-V's).", "of_which_eV": {"spin–orbit": -0.04}}, "the_ion's_relaxation_from_the_neutral's_structure_in_ωB97M-V_eV": -0.15, "the_extra_electron's_orbital_in_the_relaxed_anion_in_ωB97M-V": {"percent_on": {"Rh 4d": 58, "Rh 5s": 36}, "rms_radius_Å": 1.6, "without_that_electron_it_is_a": "doublet"}}, "breaking": {"a_threshold_is": "The least energy that an electron has to bring, for two parts at rest in their lowest forms. An ion can appear later than that, since no barrier or rate of breaking is calculated, and attachment happens only at the molecule's resonances, which aren't calculated either. A negative threshold means that the step gives out energy. To break a bond into neutrals or an ion pair, an electron usually has to excite the molecule first, which can take several eV more than the energy given. Only the breaks that are listed were calculated, and another, such as one within a ligand or the loss of H2 or HX, may need less.", "breaks": [{"parts": [{"species": "Rh(N2)", "name": "(dinitrogen)rhodium", "spins": {"Rh(N2)": "doublet", "Rh(N2)⁺": "triplet", "Rh(N2)⁻": "singlet"}, "in_ωB97M-V_eV": {"adiabatic ionisation energy": 7.2, "adiabatic electron affinity": 0.45}}, {"species": "CO", "name": "carbon monoxide", "spins": {"CO": "singlet", "CO⁺": "doublet"}, "in_ωB97M-V_eV": {"adiabatic ionisation energy": 14.21}, "notes": ["No form of CO⁻ was found that holds its electron and lies less than 1 eV above CO, in ωB97X-D3(BJ) and without zero-point energy."]}], "thresholds": [{"bond dissociation energy at 0 K": "Rh(CO)(N2) → Rh(N2) + CO", "eV": {"ωB97M-V": 1.9, "PBE0-D3(BJ)": 2.19, "r²SCAN-D4": 2.39, "B2GP-PLYP-D3(BJ)": 2.26, "CCSD(T)": 2.15}, "agreement": "They agree on its sign, and span 0.49 eV (26% of ωB97M-V's).", "of_which_eV": {"zero-point": -0.08, "spin–orbit": 0.01}}, {"dissociative ionisation": "e⁻ + Rh(CO)(N2) → Rh(N2)⁺ + CO + 2 e⁻", "eV": {"ωB97M-V": 9.1, "PBE0-D3(BJ)": 9.55, "r²SCAN-D4": 9.96, "B2GP-PLYP-D3(BJ)": 9.67, "CCSD(T)": 9.46}, "agreement": "They agree on its sign, and span 0.86 eV (9% of ωB97M-V's).", "of_which_eV": {"zero-point": -0.08, "spin–orbit": 0.01}, "dissociation_energy_of_Rh(CO)(N2)⁺_into_these_in_ωB97M-V_eV": 1.58}, {"dissociative ionisation": "e⁻ + Rh(CO)(N2) → Rh(N2) + CO⁺ + 2 e⁻", "eV": {"ωB97M-V": 16.12, "PBE0-D3(BJ)": 16.16, "r²SCAN-D4": 16.22, "B2GP-PLYP-D3(BJ)": 16.29, "CCSD(T)": 16.15}, "agreement": "They agree on its sign, and span 0.17 eV (1% of ωB97M-V's).", "of_which_eV": {"zero-point": -0.07, "spin–orbit": 0.01}, "dissociation_energy_of_Rh(CO)(N2)⁺_into_these_in_ωB97M-V_eV": 8.6}, {"dissociative attachment": "e⁻ + Rh(CO)(N2) → Rh(N2)⁻ + CO", "eV": {"ωB97M-V": 1.45, "PBE0-D3(BJ)": 1.31, "r²SCAN-D4": 1.17, "B2GP-PLYP-D3(BJ)": 1.06, "CCSD(T)": 1.02}, "agreement": "They agree on its sign, and span 0.43 eV (30% of ωB97M-V's).", "of_which_eV": {"zero-point": -0.07, "spin–orbit": 0.08}, "dissociation_energy_of_Rh(CO)(N2)⁻_into_these_in_ωB97M-V_eV": 2.59}, {"ion pair": "e⁻ + Rh(CO)(N2) → Rh(N2)⁻ + CO⁺ + e⁻", "eV": {"ωB97M-V": 15.67, "PBE0-D3(BJ)": 15.29, "r²SCAN-D4": 15.01, "B2GP-PLYP-D3(BJ)": 15.08, "CCSD(T)": 15.01}, "agreement": "They agree on its sign, and span 0.66 eV (4% of ωB97M-V's).", "of_which_eV": {"zero-point": -0.07, "spin–orbit": 0.08}}]}, {"parts": [{"species": "Rh(CO)", "name": "carbonylrhodium", "spins": {"Rh(CO)": "doublet", "Rh(CO)⁺": "triplet", "Rh(CO)⁻": "singlet"}, "in_ωB97M-V_eV": {"adiabatic ionisation energy": 7.68, "adiabatic electron affinity": 0.85}}, {"species": "N2", "name": "nitrogen", "spins": {"N2": "singlet", "N2⁺": "doublet"}, "in_ωB97M-V_eV": {"adiabatic ionisation energy": 15.95}, "notes": ["No form of N2⁻ was found that holds its electron and lies less than 1 eV above N2, in ωB97X-D3(BJ) and without zero-point energy."]}], "thresholds": [{"bond dissociation energy at 0 K": "Rh(CO)(N2) → Rh(CO) + N2", "eV": {"ωB97M-V": 0.72, "PBE0-D3(BJ)": 0.87, "r²SCAN-D4": 1.0, "B2GP-PLYP-D3(BJ)": 0.91, "CCSD(T)": 0.84}, "agreement": "They agree on its sign, and span 0.28 eV (39% of ωB97M-V's).", "of_which_eV": {"zero-point": -0.06, "spin–orbit": 0.0}}, {"dissociative ionisation": "e⁻ + Rh(CO)(N2) → Rh(CO)⁺ + N2 + 2 e⁻", "eV": {"ωB97M-V": 8.4, "PBE0-D3(BJ)": 8.67, "r²SCAN-D4": 8.95, "B2GP-PLYP-D3(BJ)": 8.88, "CCSD(T)": 8.7}, "agreement": "They agree on its sign, and span 0.55 eV (7% of ωB97M-V's).", "of_which_eV": {"zero-point": -0.06, "spin–orbit": 0.01}, "dissociation_energy_of_Rh(CO)(N2)⁺_into_these_in_ωB97M-V_eV": 0.88}, {"dissociative ionisation": "e⁻ + Rh(CO)(N2) → Rh(CO) + N2⁺ + 2 e⁻", "eV": {"ωB97M-V": 16.67, "PBE0-D3(BJ)": 16.6, "r²SCAN-D4": 16.56, "B2GP-PLYP-D3(BJ)": 16.47, "CCSD(T)": 16.38}, "agreement": "They agree on its sign, and span 0.29 eV (2% of ωB97M-V's).", "of_which_eV": {"zero-point": -0.07, "spin–orbit": 0.0}, "dissociation_energy_of_Rh(CO)(N2)⁺_into_these_in_ωB97M-V_eV": 9.15}, {"dissociative attachment": "e⁻ + Rh(CO)(N2) → Rh(CO)⁻ + N2", "eV": {"ωB97M-V": -0.14, "PBE0-D3(BJ)": -0.3, "r²SCAN-D4": -0.41, "B2GP-PLYP-D3(BJ)": -0.68, "CCSD(T)": -0.63}, "agreement": "They agree on its sign, and span 0.54 eV (386% of ωB97M-V's).", "of_which_eV": {"zero-point": -0.06, "spin–orbit": 0.09}, "dissociation_energy_of_Rh(CO)(N2)⁻_into_these_in_ωB97M-V_eV": 1.0}, {"ion pair": "e⁻ + Rh(CO)(N2) → Rh(CO)⁻ + N2⁺ + e⁻", "eV": {"ωB97M-V": 15.82, "PBE0-D3(BJ)": 15.43, "r²SCAN-D4": 15.15, "B2GP-PLYP-D3(BJ)": 14.88, "CCSD(T)": 14.92}, "agreement": "They agree on its sign, and span 0.94 eV (6% of ωB97M-V's).", "of_which_eV": {"zero-point": -0.06, "spin–orbit": 0.09}}]}], "notes": ["In ωB97M-V the lowest dissociative ionisation here is e⁻ + Rh(CO)(N2) → Rh(CO)⁺ + N2 + 2 e⁻, at 8.40 eV. It's the lowest in the other methods too.", "In ωB97M-V the lowest dissociative attachment here is e⁻ + Rh(CO)(N2) → Rh(CO)⁻ + N2, at -0.14 eV. It's the lowest in the other methods too."]}, "structures": [{"species": "Rh(CO)(N2)", "spin": "doublet", "⟨S²⟩_in_ωB97M-V": 0.75, "starts_relaxed": {"by the learned potential": 16, "by DFT": 5}, "in_ωB97X-D3(BJ)": {"parts": [{"part": "Rh", "count": 1, "Hirshfeld_charge_e": 0.04, "Hirshfeld_spin": 1.03}, {"part": "CO", "count": 1, "distances_Å": {"Rh–C": 1.878}, "Hirshfeld_charge_e": -0.09, "Hirshfeld_spin": -0.02}, {"part": "N2", "count": 1, "distances_Å": {"Rh–N": 2.058}, "Hirshfeld_charge_e": 0.05, "Hirshfeld_spin": 0.0}], "angles_degrees": {"C–Rh–N": [180]}, "zero_point_energy_eV": 0.415, "harmonic_wavenumbers_cm⁻¹": "65 65 232 233 295 370 370 465 2153 2454", "atoms_Å": "Rh 0.000 0.000 0.000; C -1.035 -1.504 -0.443; O -1.661 -2.415 -0.712; N 1.134 1.647 0.485; N 1.736 2.523 0.742"}}, {"species": "Rh(CO)(N2)⁺", "spin": "triplet", "⟨S²⟩_in_ωB97M-V": 2.0, "spins_relaxed": ["singlet", "triplet"], "electronic_energies_of_other_low_spins_over_this_one_eV": {"singlet": {"ωB97M-V": 0.17, "PBE0-D3(BJ)": 0.19, "r²SCAN-D4": 0.26, "B2GP-PLYP-D3(BJ)": 0.24, "note": "This is a mixture of spins (⟨S²⟩ is 0.77 in ωB97M-V), so the pure singlet's gap may differ much."}}, "starts_relaxed": {"by the learned potential": 32, "by DFT": 11}, "in_ωB97X-D3(BJ)": {"parts": [{"part": "Rh", "count": 1, "Hirshfeld_charge_e": 0.64, "Hirshfeld_spin": 1.94}, {"part": "CO", "count": 1, "distances_Å": {"Rh–C": 1.993}, "Hirshfeld_charge_e": 0.18, "Hirshfeld_spin": 0.04}, {"part": "N2", "count": 1, "distances_Å": {"Rh–N": 2.135}, "Hirshfeld_charge_e": 0.18, "Hirshfeld_spin": 0.02}], "angles_degrees": {"C–Rh–N": [180]}, "zero_point_energy_eV": 0.426, "harmonic_wavenumbers_cm⁻¹": "76 77 248 248 269 357 392 392 2305 2505", "atoms_Å": "Rh 0.000 0.000 0.000; C -1.110 -1.591 -0.457; O -1.732 -2.484 -0.713; N 1.189 1.705 0.487; N 1.796 2.575 0.736"}}, {"species": "Rh(CO)(N2)⁻", "spin": "singlet", "spins_relaxed": ["singlet", "triplet"], "starts_relaxed": {"by the learned potential": 18, "by DFT": 7}, "in_ωB97X-D3(BJ)": {"parts": [{"part": "Rh", "count": 1, "Hirshfeld_charge_e": -0.32}, {"part": "CO", "count": 1, "distances_Å": {"Rh–C": 1.809}, "Hirshfeld_charge_e": -0.42}, {"part": "N2", "count": 1, "distances_Å": {"Rh–N": 1.919}, "Hirshfeld_charge_e": -0.26}], "angles_degrees": {"C–Rh–N": [143]}, "zero_point_energy_eV": 0.409, "harmonic_wavenumbers_cm⁻¹": "57 259 289 373 417 449 560 1936 2254", "atoms_Å": "Rh 0.000 0.000 0.000; C -0.596 -1.706 -0.072; O -0.812 -2.850 0.034; N 1.316 1.129 0.822; N 2.133 1.642 1.378"}}], "notes_on_the_results": {"doubts": ["ωB97M-V is 0.90 eV from CCSD(T) for e⁻ + Rh(CO)(N2) → Rh(CO)⁻ + N2⁺ + e⁻ (and over 0.35 eV for the vertical electron affinity, the anion's vertical detachment energy, the adiabatic electron affinity and 4 more thresholds), so the main value is unsure.", "CCSD(T) is unsure, since its triples move it by 0.70 eV for the adiabatic electron affinity (and over 0.6 eV for 1 threshold)."]}, "run_times": ["search over shapes, conformers and spins, with the learned potential OrbMol-v2, 3 runs (3 to 5 atoms): 13 to 19 s each on 4 vCPUs (AMD EPYC).", "ωB97X-D3(BJ) relaxations of a neutral species, with its vibrations, and its single points in four functionals and with spin–orbit coupling, and its ions at that structure, its Hartree–Fock orbitals and its dipole in small fields, in PySCF, 5 runs (2 to 5 atoms): 21 to 769 s each on 4 vCPUs (AMD EPYC).", "CCSD(T) in a quadruple-zeta basis, in PySCF, 6 runs (5 atoms): 189 to 993 s each on 16 vCPUs (AMD EPYC, Intel Xeon).", "search over the ions' shapes, conformers and spins, with the learned potential OrbMol-v2, 3 runs (3 to 5 atoms): 18 to 29 s each on 4 vCPUs (AMD EPYC).", "ωB97X-D3(BJ) relaxations of a cation, with its vibrations, and its single points in four functionals and with spin–orbit coupling, in PySCF, 5 runs (2 to 5 atoms): 26 to 800 s each on 4 vCPUs (AMD EPYC).", "ωB97X-D3(BJ) relaxations of an anion, with its vibrations, and its single points in four functionals and with spin–orbit coupling, in PySCF, 3 runs (3 to 5 atoms): 273 to 557 s each on 4 vCPUs (AMD EPYC, Intel Xeon).", "CCSD(T) in a quadruple-zeta basis, in PySCF, 12 runs (3 atoms): 57 to 241 s each on 8 vCPUs (AMD EPYC, Intel Xeon).", "CCSD(T) in a quadruple-zeta basis, in PySCF, 4 runs (2 atoms): 7 to 13 s each on 4 vCPUs (AMD EPYC).", "ωB97X-D3(BJ) relaxations of an anion, in PySCF, 2 runs (2 atoms): 14 s each on 4 vCPUs (AMD EPYC)."]}